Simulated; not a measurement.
{"fragment": "SiClI2", "formula": "SiClI2", "face": "CoSi₂(110)", "about": "Part of a network of reactions for the thermal atomic layer deposition of CoSi2 on itself. The slab was cut from the crystal at rev-vdW-DF2's lattice (a = 5.349 Å), and is 7.6 Å thick, with its lowest 60% of atoms held and Co and Si outermost. In rev-vdW-DF2 its surface energy is 16% above that of the lowest face that was tried, (111), at chemical potentials midway between those of the film's equilibria with its two neighbouring solids. In rev-vdW-DF2's tests of this slab with Cl, CO and an adatom, a finer k-mesh than the energies' moved an energy of adsorption by up to 0.03 eV (1.8%), a wider cell (where the site was the same) by 0.02 eV (1.3%), and more held layers by 0.03 eV (1.8%), where the percentages are of those energies' mean size.", "method": "Plane-wave PAW DFT. rev-vdW-DF2 made the structures and vibrations, from starts that learned potentials proposed, and r²SCAN+rVV10, optB88-vdW and RPBE are single points on those structures. optB88-vdW is close kin to rev-vdW-DF2, so their agreement shows little, and RPBE has no dispersion, so it binds large fragments too weakly. A star marks what is adsorbed. Each fragment is alone in its cell on a clean face, where a film that grows is crowded and rough. Energies are electronic, with no zero-point energy unless they say so. The slab is Co30Si60, with its lowest 54 atoms held, in a cell of 1.21 nm² by 25 Å, with a dipole correction. Its k-mesh is 2×2 shifted for structures and 3×3 shifted for energies, which are extrapolated from a Gaussian smearing of 0.2 eV. Each energy had a search for lower electronic states. rev-vdW-DF2's also tested for a magnet, and the other methods have spin only where it found one. Free molecules and solids were relaxed in rev-vdW-DF2 too, in cells and meshes of their own, and each method has one cutoff for them and the slab. Atoms count as bonded within 1.22 times the sum of their covalent radii plus 0.1 Å, and hollows of different stacking aren't told apart. Wavenumbers are with the slab held still, so by the reduced mass the stretch of a bond to one of its atoms is too low, by up to about half where that atom is much the lighter.", "search": "The learned potential PET-MAD relaxed 112 starts, which were made by docking it at random sites. It then tried 64 changes to the lowest. Another learned potential relaxed 144 more starts. DFT relaxed 5 of the proposed structures.", "known_errors": ["Against 9 binding energies of H, O and small molecules on Ru, Rh and Ir, derived from measurements, the mean absolute error was 0.33 eV (29% of the mean size) in rev-vdW-DF2, 0.49 (43%) in r²SCAN+rVV10, 0.33 (29%) in optB88-vdW and 0.29 (25%) in RPBE. In rev-vdW-DF2, all of them were too strong. RPBE's error is mostly that of NH₃ and two alkanes, which it binds too weakly or not at all. In rev-vdW-DF2, 7 differences between them of over 0.2 eV (0.61 on average) were 25% off, and 100% had the right sign. So rev-vdW-DF2 missed our pass mark (0.2 eV and 25%, with differences under 50% off and 85% right in sign). Trends between faces are barely tested. No measured case had a halogen, a precursor or a large ligand, or was on Mo or a compound.", "A random 75 early fragments were searched again, about three times as hard and from another seed. In rev-vdW-DF2 that found a state over 0.1 eV lower (3% of a mean formation energy) in 6 of them, by at most 0.8 eV. The larger ones among them had had about 50 to 65 starts on PET-MAD, where later ones have 112."], "first_starts_that_became_something_else_on_PET-MAD": {"SiClI* + I*": 18, "SiI2* + Cl*": 8, "SiI* + Cl* + I*": 2}, "formation_energy_eV": {"reaction": "HCl(g) + SiH4(g) + 2 HI(g) → SiClI2* + 3.5 H2(g)", "rev-vdW-DF2": -3.9, "r²SCAN+rVV10": -4.1, "optB88-vdW": -3.92, "RPBE": -2.52, "range": "1.58 eV, 44% of their mean size (0.20 eV without RPBE)", "signs": "agree"}, "in_rev-vdW-DF2": {"bonded": "Si to 1 Co and 1 Si; I to 1 Si; I to 1 Co", "bonds_to_the_slab_Å": {"Si2–Co(s)": [2.2], "Si2–Si(s)": [2.81], "I3–Si(s)": [3.11], "I4–Co(s)": [2.64]}, "own_bonds_Å": {"Cl1–Si2": 2.08, "Si2–I3": 2.66, "Si2–I4": 2.72}, "bader_charge_e": -0.1, "bader_charges_e": {"Cl1": -0.72, "Si2": 1.23, "I3": -0.34, "I4": -0.27}, "work_function_eV": {"clean": 5.09, "with_it": 5.08}, "d_band_centre_of_the_bonded_atoms_when_clean_eV": -1.17, "largest_move_of_a_slab_atom_Å": 0.22, "wavenumbers_cm-1": "18 23 49 56 75 92 97 101 156 216 281 511", "poses_and_their_eV_above_it_on_the_structures_mesh": [["Si to 1 Co and 1 Si; I to 1 Si; I to 1 Co", 0.0], ["Si to 1 Co and 1 Si; I to 1 Co; I to 1 Si", 0.0], ["Si to 1 Co; I to 1 Co", 0.05]], "structure_Å": "Cl1 0.00 0.00 3.90; Si2 -0.25 -1.12 2.16; I3 -2.57 -2.32 2.64; I4 1.21 -3.35 2.68; Co(s) 0.00 -0.44 0.08; Si(s) -0.52 -2.61 -0.21; Si(s) -3.32 -3.58 -0.09; Co(s) 1.27 -3.93 0.11"}, "doubts": ["Some of these results are doubtful; see the notes after them."], "notes_on_the_results": {"doubts": ["In DFT 1 of its 5 starts didn't stay whole, and the lowest of those became SiClI* + I*, so this minimum may be a high and short-lived one, whose energy is no guide to how strongly the face binds it."]}, "run_times": ["a search for a fragment's poses with the learned potential PET-MAD (94 atoms): 758 s on 16 vCPUs (AMD EPYC).", "relaxations with a learned potential, and not DFT (94 atoms): 23 s on one shared H100.", "rev-vdW-DF2 relaxation of a slab, 6 runs (90 to 94 atoms): 25 to 527 s each on 16 vCPUs (AMD EPYC, Intel Xeon).", "rev-vdW-DF2 single point on a slab, with a search for lower electronic states, 4 runs (90 to 94 atoms): 59 to 470 s each on 16 vCPUs (AMD EPYC, Intel Xeon).", "r²SCAN+rVV10 single point on a slab, with a search for lower electronic states, 2 runs (90 to 94 atoms): 132 to 219 s each on 16 vCPUs (AMD EPYC, Intel Xeon).", "optB88-vdW single point on a slab, with a search for lower electronic states, 2 runs (90 to 94 atoms): 154 to 232 s each on 16 vCPUs (Intel Xeon).", "RPBE single point on a slab, with a search for lower electronic states, 2 runs (90 to 94 atoms): 32 to 38 s each on 16 vCPUs (AMD EPYC).", "rev-vdW-DF2 force constants of an adsorbate by finite differences in the DFT code (94 atoms): 600 s on 16 vCPUs (Intel Xeon)."]}